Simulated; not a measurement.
{"formula": "YZnAl4", "space_group": "Cmcm", "property": "Bader charges", "method": {"name": "r²SCAN, with Bader's analysis of the density", "program": "our DFT code", "known_error": "In our tests on over 100 crystals, our DFT code's and VASP's mean charges of an element differed by 0.01 e in the median, and by about 0.3 e at most, in perchlorates, where our DFT code's match a calculation with all the electrons."}, "notes": ["Sites are numbered by element in the order of the structure's list, and are given only where an element's atoms differ by 0.05 e or more.", "A Bader charge is not an oxidation state: in a salt it's usually smaller, and in an alloy it also counts how the atoms share the space.", "Our own script averages the atoms' charges, and gives any maximum of the density on a bond between two like atoms of a non-metal or metalloid to those atoms.", "Electrons between the atoms, as in an electride, count as an atom's unless the density has a maximum there."], "structure": {"cell": {"a": 4.024, "b": 15.875, "c": 6.862}, "sites": [["Y", "4c", 0, 0.3873, 0.25], ["Zn", "4c", 0, 0.7403, 0.25], ["Al", "4a", 0, 0, 0], ["Al", "4c", 0, 0.5768, 0.25], ["Al", "8f", 0, 0.1749, 0.0604]], "relaxed_in": "r²SCAN", "starting_structure": "a calculated one from the Alexandria database"}, "values": {"mean_charges_e": {"Y": 1.48, "Zn": -1.8, "Al": 0.08}, "charges_of_unlike_sites_e": {"Al1": -0.24, "Al2": -0.03, "Al3": 0.3}, "mean_basin_volumes_Å3": {"Y": 16.5, "Zn": 23.1, "Al": 17.5}}, "ground_state": {"method": "r²SCAN", "program": "our DFT code", "energy_above_hull_meV_per_atom": 95, "magnetic_order": "none"}, "run_times": {"this_property": ["Our DFT code, r²SCAN single point with Bader charges (12 atoms, 384 k-points): 42 s on 4 vCPUs (AMD EPYC)."]}}